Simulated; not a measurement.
{"series": "Crystals in I4/mmm with 2 Ni, 2 P and 1 X in the primitive cell: Hall coefficients", "what_changes": "the element X, and at times its site or the structure's type", "about": "These values are gathered from the members' own records, and the series may have further members that aren't given here. A pair of members is compared in the methods that have both. The methods disagree on it if two put it in opposite orders, each by more than any stated margin, and it's otherwise too close to tell if one is within that margin. Signs are counted likewise. A percentage is null where the mean size is within the margin. Agreement between methods doesn't show that they're right.", "quantities": [{"quantity": "the mean weak-field Hall coefficient at 295 K, for equal mean free paths, in 1e-10 m³/C", "methods_and_checks": ["Plane-wave PAW DFT, on perfect crystals at zero pressure, some of which may really be disordered, or stable only at another pressure or temperature. The main method is r²SCAN. Every method takes the main one's 0 K lattice. The transport is semiclassical, and the scattering isn't calculated: all states are assumed to have equal paths. The mean is a third of the Hall tensor's trace, and is negative for electrons. Our Hall coefficients missed their lab check, which was fixed beforehand for equal paths. In 15 nonmagnetic compounds at room temperature, two of them silicides and none an aluminide, the main method's differed from the measured ones by a median 59%, with one sign wrong, and 5 of 14 elements' signs were wrong too. For equal times the compounds' differed by 57%, with no sign wrong. With the phonons' own scattering they differed by 39%, with no sign wrong, in the 14 that gave a value. Most of the measurements are of films or were read off figures, and three doubtful ones were left out. Other studies of three of our worst misses, which we looked for only afterwards, differ from those used by up to tenfold and lie nearer to ours, so these figures may overstate our errors up to twofold."], "members": [{"member": "LiNi2P2 (I4/mmm)", "note": "In HSE06 the program warned of a possible lower state, with a gap or unpaired spins, though true metals can get that warning too. None was searched for. For a field along at least one axis, the Hall coefficient's sign depends on the scattering.", "r²SCAN": -1.17, "PBEsol": -1.1, "LAK": -1.25, "HSE06": -1.06}, {"member": "CaNi2P2 (I4/mmm)", "note": "In HSE06 the program warned of a possible lower state, with a gap or unpaired spins, though true metals can get that warning too. None was searched for. In r²SCAN its bands' parts of the mean Hall coefficient for equal paths nearly cancel, so unequal scattering could change even its sign.", "r²SCAN": -0.265, "PBEsol": -0.256, "LAK": -0.261, "HSE06": -0.337}, {"member": "SrNi2P2 (I4/mmm)", "note": "In HSE06 the program warned of a possible lower state, with a gap or unpaired spins, though true metals can get that warning too. None was searched for. For a field along at least one axis, the Hall coefficient's sign depends on the scattering. In r²SCAN its bands' parts of the mean Hall coefficient for equal paths nearly cancel, so unequal scattering could change even its sign. In r²SCAN its ρλ differs 3-fold between directions, so a polycrystal's Hall coefficient can lie far from this mean.", "r²SCAN": 0.056, "PBEsol": -0.021, "LAK": 0.123, "HSE06": 0.148, "r²SCAN with spin–orbit coupling": 0.036}, {"member": "YNi2P2 (I4/mmm)", "note": "In HSE06 the program warned of a possible lower state, with a gap or unpaired spins, though true metals can get that warning too. None was searched for.", "r²SCAN": 2.94, "PBEsol": 2.88, "LAK": 2.91, "HSE06": 2.77, "r²SCAN with spin–orbit coupling": 2.93}, {"member": "BaNi2P2 (I4/mmm)", "note": "In HSE06 the program warned of a possible lower state, with a gap or unpaired spins, though true metals can get that warning too. None was searched for. For a field along at least one axis, the Hall coefficient's sign depends on the scattering. In r²SCAN its bands' parts of the mean Hall coefficient for equal paths nearly cancel, so unequal scattering could change even its sign. In r²SCAN its ρλ differs 3.1-fold between directions, so a polycrystal's Hall coefficient can lie far from this mean.", "r²SCAN": -0.58, "PBEsol": -0.503, "LAK": -0.627, "HSE06": -0.713, "r²SCAN with spin–orbit coupling": -0.65}], "agreement": {"margin": 0.05, "all methods": {"on_each_member's_sign": {"agree": 4, "disagree": 0, "too_close_to_tell": 1}, "on_each_pair's_order": {"agree": 10, "disagree": 0}}, "PBEsol against r²SCAN": {"on_each_member's_sign": {"agree": 4, "disagree": 0, "too_close_to_tell": 1}, "on_each_pair's_order": {"agree": 10, "disagree": 0}, "mean_difference": 0.0038, "mean_absolute_difference_as_percent_of_the_mean_size": 5.8, "mean_absolute_difference_in_changes_between_members_as_percent_of_their_mean_size": 4.9}, "LAK against r²SCAN": {"on_each_member's_sign": {"agree": 5, "disagree": 0}, "on_each_pair's_order": {"agree": 10, "disagree": 0}, "mean_difference": -0.0172, "mean_absolute_difference_as_percent_of_the_mean_size": 4.5, "mean_absolute_difference_in_changes_between_members_as_percent_of_their_mean_size": 3.9}, "HSE06 against r²SCAN": {"on_each_member's_sign": {"agree": 5, "disagree": 0}, "on_each_pair's_order": {"agree": 10, "disagree": 0}, "mean_difference": -0.0346, "mean_absolute_difference_as_percent_of_the_mean_size": 11.5, "mean_absolute_difference_in_changes_between_members_as_percent_of_their_mean_size": 8.9}, "r²SCAN with spin–orbit coupling against r²SCAN": {"on_each_member's_sign": {"agree": 2, "disagree": 0, "too_close_to_tell": 1}, "on_each_pair's_order": {"agree": 3, "disagree": 0}, "mean_difference": -0.0333, "mean_absolute_difference_as_percent_of_the_mean_size": 2.8, "mean_absolute_difference_in_changes_between_members_as_percent_of_their_mean_size": 1.7}}}, {"quantity": "the mean weak-field Hall coefficient at 295 K, for equal relaxation times, in 1e-10 m³/C", "methods_and_checks": ["Plane-wave PAW DFT, on perfect crystals at zero pressure, some of which may really be disordered, or stable only at another pressure or temperature. The main method is r²SCAN. Every method takes the main one's 0 K lattice. The transport is semiclassical, and the scattering isn't calculated: all states are assumed to have equal times. The mean is a third of the Hall tensor's trace, and is negative for electrons. Our Hall coefficients missed their lab check, which was fixed beforehand for equal paths. In 15 nonmagnetic compounds at room temperature, two of them silicides and none an aluminide, the main method's differed from the measured ones by a median 59%, with one sign wrong, and 5 of 14 elements' signs were wrong too. For equal times the compounds' differed by 57%, with no sign wrong. With the phonons' own scattering they differed by 39%, with no sign wrong, in the 14 that gave a value. Most of the measurements are of films or were read off figures, and three doubtful ones were left out. Other studies of three of our worst misses, which we looked for only afterwards, differ from those used by up to tenfold and lie nearer to ours, so these figures may overstate our errors up to twofold."], "members": [{"member": "LiNi2P2 (I4/mmm)", "note": "In HSE06 the program warned of a possible lower state, with a gap or unpaired spins, though true metals can get that warning too. None was searched for. For a field along at least one axis, the Hall coefficient's sign depends on the scattering.", "r²SCAN": -1.04, "PBEsol": -0.914, "LAK": -1.14, "HSE06": -0.873}, {"member": "CaNi2P2 (I4/mmm)", "note": "In HSE06 the program warned of a possible lower state, with a gap or unpaired spins, though true metals can get that warning too. None was searched for. In r²SCAN its bands' parts of the mean Hall coefficient for equal paths nearly cancel, so unequal scattering could change even its sign.", "r²SCAN": -0.194, "PBEsol": -0.173, "LAK": -0.191, "HSE06": -0.29}, {"member": "SrNi2P2 (I4/mmm)", "note": "In HSE06 the program warned of a possible lower state, with a gap or unpaired spins, though true metals can get that warning too. None was searched for. For a field along at least one axis, the Hall coefficient's sign depends on the scattering. In r²SCAN its bands' parts of the mean Hall coefficient for equal paths nearly cancel, so unequal scattering could change even its sign. In r²SCAN its ρλ differs 3-fold between directions, so a polycrystal's Hall coefficient can lie far from this mean.", "r²SCAN": 0.261, "PBEsol": 0.113, "LAK": 0.344, "HSE06": 0.35, "r²SCAN with spin–orbit coupling": 0.274}, {"member": "YNi2P2 (I4/mmm)", "note": "In HSE06 the program warned of a possible lower state, with a gap or unpaired spins, though true metals can get that warning too. None was searched for.", "r²SCAN": 1.33, "PBEsol": 1.34, "LAK": 1.34, "HSE06": 1.34, "r²SCAN with spin–orbit coupling": 1.34}, {"member": "BaNi2P2 (I4/mmm)", "note": "In HSE06 the program warned of a possible lower state, with a gap or unpaired spins, though true metals can get that warning too. None was searched for. For a field along at least one axis, the Hall coefficient's sign depends on the scattering. In r²SCAN its bands' parts of the mean Hall coefficient for equal paths nearly cancel, so unequal scattering could change even its sign. In r²SCAN its ρλ differs 3.1-fold between directions, so a polycrystal's Hall coefficient can lie far from this mean.", "r²SCAN": -0.6, "PBEsol": -0.596, "LAK": -0.601, "HSE06": -0.578, "r²SCAN with spin–orbit coupling": -0.613}], "agreement": {"margin": 0.05, "all methods": {"on_each_member's_sign": {"agree": 5, "disagree": 0}, "on_each_pair's_order": {"agree": 10, "disagree": 0}}, "PBEsol against r²SCAN": {"on_each_member's_sign": {"agree": 5, "disagree": 0}, "on_each_pair's_order": {"agree": 10, "disagree": 0}, "mean_difference": 0.0026, "mean_absolute_difference_as_percent_of_the_mean_size": 9.0, "mean_absolute_difference_in_changes_between_members_as_percent_of_their_mean_size": 10.1}, "LAK against r²SCAN": {"on_each_member's_sign": {"agree": 5, "disagree": 0}, "on_each_pair's_order": {"agree": 10, "disagree": 0}, "mean_difference": -0.001, "mean_absolute_difference_as_percent_of_the_mean_size": 5.8, "mean_absolute_difference_in_changes_between_members_as_percent_of_their_mean_size": 6.7}, "HSE06 against r²SCAN": {"on_each_member's_sign": {"agree": 5, "disagree": 0}, "on_each_pair's_order": {"agree": 10, "disagree": 0}, "mean_difference": 0.0384, "mean_absolute_difference_as_percent_of_the_mean_size": 11.2, "mean_absolute_difference_in_changes_between_members_as_percent_of_their_mean_size": 10.8}, "r²SCAN with spin–orbit coupling against r²SCAN": {"on_each_member's_sign": {"agree": 3, "disagree": 0}, "on_each_pair's_order": {"agree": 3, "disagree": 0}, "mean_difference": 0.00333, "mean_absolute_difference_as_percent_of_the_mean_size": 1.6, "mean_absolute_difference_in_changes_between_members_as_percent_of_their_mean_size": 1.3}}}, {"quantity": "the transverse magnetoresistance at 295 K, in 10 T and for a path of 10 nm, in %", "methods_and_checks": ["Plane-wave PAW DFT, on perfect crystals at zero pressure, some of which may really be disordered, or stable only at another pressure or temperature. The main method is r²SCAN. Every method takes the main one's 0 K lattice. The transport is semiclassical, and the scattering isn't calculated: all states are assumed to have equal paths. It's a mean over three axes at right angles, and has no lab check."], "members": [{"member": "LiNi2P2 (I4/mmm)", "note": "In HSE06 the program warned of a possible lower state, with a gap or unpaired spins, though true metals can get that warning too. None was searched for.", "r²SCAN": 1.1, "PBEsol": 1.1, "LAK": 1.1, "HSE06": 1.1}, {"member": "CaNi2P2 (I4/mmm)", "note": "In HSE06 the program warned of a possible lower state, with a gap or unpaired spins, though true metals can get that warning too. None was searched for.", "r²SCAN": 0.35, "PBEsol": 0.37, "LAK": 0.34, "HSE06": 0.34}, {"member": "SrNi2P2 (I4/mmm)", "note": "In HSE06 the program warned of a possible lower state, with a gap or unpaired spins, though true metals can get that warning too. None was searched for.", "r²SCAN": 1.1, "PBEsol": 1.1, "LAK": 0.95, "HSE06": 0.88, "r²SCAN with spin–orbit coupling": 0.92}, {"member": "YNi2P2 (I4/mmm)", "note": "In HSE06 the program warned of a possible lower state, with a gap or unpaired spins, though true metals can get that warning too. None was searched for.", "r²SCAN": 0.62, "PBEsol": 0.67, "LAK": 0.59, "HSE06": 0.52, "r²SCAN with spin–orbit coupling": 0.61}, {"member": "BaNi2P2 (I4/mmm)", "note": "In HSE06 the program warned of a possible lower state, with a gap or unpaired spins, though true metals can get that warning too. None was searched for.", "r²SCAN": 0.96, "PBEsol": 0.93, "LAK": 0.96, "HSE06": 0.95, "r²SCAN with spin–orbit coupling": 0.74}], "agreement": {"margin": 0.01, "all methods": {"on_each_member's_sign": {"agree": 5, "disagree": 0}, "on_each_pair's_order": {"agree": 8, "disagree": 1, "too_close_to_tell": 1}}, "PBEsol against r²SCAN": {"on_each_member's_sign": {"agree": 5, "disagree": 0}, "on_each_pair's_order": {"agree": 9, "disagree": 0, "too_close_to_tell": 1}, "mean_difference": 0.008, "mean_absolute_difference_as_percent_of_the_mean_size": 2.4, "mean_absolute_difference_in_changes_between_members_as_percent_of_their_mean_size": 9.1}, "LAK against r²SCAN": {"on_each_member's_sign": {"agree": 5, "disagree": 0}, "on_each_pair's_order": {"agree": 8, "disagree": 0, "too_close_to_tell": 2}, "mean_difference": -0.038, "mean_absolute_difference_as_percent_of_the_mean_size": 4.6, "mean_absolute_difference_in_changes_between_members_as_percent_of_their_mean_size": 16.7}, "HSE06 against r²SCAN": {"on_each_member's_sign": {"agree": 5, "disagree": 0}, "on_each_pair's_order": {"agree": 8, "disagree": 1, "too_close_to_tell": 1}, "mean_difference": -0.068, "mean_absolute_difference_as_percent_of_the_mean_size": 8.2, "mean_absolute_difference_in_changes_between_members_as_percent_of_their_mean_size": 26.8}, "r²SCAN with spin–orbit coupling against r²SCAN": {"on_each_member's_sign": {"agree": 3, "disagree": 0}, "on_each_pair's_order": {"agree": 3, "disagree": 0}, "mean_difference": -0.137, "mean_absolute_difference_as_percent_of_the_mean_size": 15.3, "mean_absolute_difference_in_changes_between_members_as_percent_of_their_mean_size": 43.7}}}]}